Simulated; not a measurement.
{"formula": "LaYCo2Ga2", "space_group": "P-3m1", "property": "altermagnetism and spin splitting", "method": {"name": "r²SCAN", "program": "dft", "known_error": "Its classing of a given order agreed with a second analysis for all 137 antiferromagnets in our tests, so it is as sure as the calculated order and structure."}, "notes": ["The remaining notes are on the crystal's structure and ground state.", "r²SCAN puts the magnetic metals Cr, Fe and Co too low in energy beside many of their compounds, so one that has been made can seem unstable, most of all where that element is among its competing phases."], "caution": "The crystal's structure or ground state is in some doubt; see the notes after the results.", "values": {"is_altermagnet": false, "largest_spin_moment_within_a_sphere_μB": 1.52}, "structure": {"cell": {"a": 4.297, "c": 7.625}, "sites": [["La", "1a", 0, 0, 0], ["Y", "1b", 0, 0, 0.5], ["Co", "2d", "1/3", "2/3", 0.2725], ["Ga", "2d", "1/3", "2/3", 0.7257]], "relaxed_in": "r²SCAN", "starting_structure": "a calculated one from the Alexandria database"}, "ground_state": {"method": "r²SCAN", "program": "dft", "energy_above_hull_meV_per_atom": 165, "magnetic_order": "antiferromagnetic"}, "notes_on_the_results": {"notes": ["In the calculated order, spins are opposed in 2/3 of the Co–Co pairs at 4.27 Å and in 2/3 at 4.30 Å. The real crystal's pattern can be another.", "It isn't an altermagnet, since a translation takes one spin's atoms to the other's, which makes the two spins' bands the same at every k-point. None of the orders that were searched is one.", "The remaining notes are on the crystal's structure and ground state.", "Only some starts reach its moments, and DFT often gives such a metal moments that the real one lacks, so this one's may not be real.", "In its magnetic order, a distortion strains the crystal by up to 2.0% and shifts atoms by up to 0.04 Å, which is averaged out in the structure that is given."]}}